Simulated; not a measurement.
{"formula": "MgMnSi2O6", "space_group": "C2/c", "property": "lattice thermal conductivity", "of": {"temperature_K": 600}, "method": {"name": "the phonons' Boltzmann equation with three-phonon, four-phonon and isotope scattering but none by spins, and wave-like tunnelling between branches, on forces from r²SCAN+U", "program": "The DFT code, phono3py 4.13 and FourPhonon 1.3, with our own scripts for the force constants", "known_error": "In our test of r²SCAN near 300 K on 7 crystals with such strongly damped phonons, it was typically a factor of 1.4 from the measured value, and mostly too low. None of those was a metal or a magnet, or held hydrogen."}, "notes": ["The crystal is taken as perfectly ordered, and any mixing of its elements on one kind of site, as in a solid solution, would usually lower the conductivity, and greatly if their masses differ widely.", "The conductivity is a mean over directions, for the perfect lattice as it is at 0 K, whether or not that survives to this temperature.", "The force constants were fitted to the forces in 70 randomly displaced supercells, with Born charges found by perturbation theory with PBEsol+U, on the crystal as relaxed in that, with a U of 3.9 eV on Mn.", "The forces are those of the antiferromagnetic state that was calculated, at 0 K. Heat that the spins carry is left out, and so is their scattering of phonons. That scattering would lower the lattice's part, above all where the spins are disordered. In our test at 300 K, MnF₂, MnO and MnTe, and NiO and Fe₂O₃ with a U, came out at 0.7 to 1.4 times their measured conductivities, but Cr₂O₃ at 3.4 times.", "The strongest bonds set the cubic forces' share, which says little of a loosely held atom.", "The carriers' medians are weighted by the heat that each mode carries, and that of the free path needn't be the product of the other two. These medians follow whichever modes still carry the heat, so more scattering can raise them.", "The carriers' speed along a direction is only its part that way, and the figures that name no direction are of the mean.", "Branches are counted from the lowest at each wavevector.", "The phonons' mesh has 350 wavevectors, and a listed mode's share of the heat is that of all its equivalent wavevectors together. The modes nearest Γ also stand for the longer waves that the mesh misses, so their shares, and those of the lowest frequencies, depend on the mesh. The four-phonon rates are sampled at random, so the lifetime and share of a mode that is scattered mostly that way can be far off.", "Tunnelling between branches is in the conductivity, and is left out of the shares of the heat and of the medians.", "An element's sites are numbered in the order in which the structure lists them.", "The heat capacity and the diffusivity too are the vibrations' alone.", "Wavevectors q are in the reciprocal axes of the conventional cell.", "The remaining notes are on the crystal's structure and ground state.", "In our tests on oxides of divalent Mn or Ni, the gap in r²SCAN with a U was mostly too narrow, by up to 1.8 eV.", "r²SCAN+U can choose the wrong magnetic order, or give one to a crystal that really has none."], "caution": "Some of these results are doubtful; see the notes after them.", "values": {"conductivity_W_per_m_K": 2.7, "conductivity_by_axis_W_per_m_K": {"a": 2.3, "b": 1.8, "c": 4.0}, "principal_conductivities_W_per_m_K": [1.8, 2.3, 4.1], "isotopically_pure_conductivity_W_per_m_K": 2.7, "conductivity_in_100_nm_grains_W_per_m_K": 2.5, "conductivity_by_axis_within_one_100_nm_grain_W_per_m_K": {"a": 2.1, "b": 1.7, "c": 3.7}, "frequency_below_which_heat_is_carried_in_100_nm_grains_cm-1": {"50%": 114, "90%": 534}, "percent_of_heat_by_the_lowest_three_branches_in_100_nm_grains": 51, "lattice_thermal_diffusivity_mm2_per_s": 0.86, "isochoric_heat_capacity_MJ_per_m3_K": 3.17, "heat_carriers": {"median_free_path_nm": 3.4, "median_speed_km_per_s": 3.4, "median_lifetime_ps": 1.1, "percent_of_heat_capacity_that_carries_half_the_heat": 1.5}, "heat_carriers_along_the_best_direction": {"median_speed_km_per_s": 2.8, "median_lifetime_ps": 0.76, "percent_of_heat_capacity_that_carries_half_the_heat": 1.6}, "heat_carriers_along_the_worst_direction": {"median_speed_km_per_s": 2.4, "median_lifetime_ps": 1.7, "percent_of_heat_capacity_that_carries_half_the_heat": 0.4}, "frequency_below_which_heat_is_carried_cm-1": {"50%": 94, "90%": 500}, "percent_of_heat_by_frequency_cm-1": {"0 to 100": 51, "100 to 200": 19, "200 to 300": 12, "300 to 400": 4, "400 to 500": 4, "500 to 600": 3, "600 to 700": 3, "over 700": 5}, "percent_of_heat_by_branch": {"1": 17, "2": 25, "3": 14, "4": 3, "5": 2, "6": 3, "7 to 60": 36}, "modes_that_carry_the_most_heat": [{"branch": 1, "at": "q = (0, 0, 1/7)", "equivalent_wavevectors": 2, "frequency_cm-1": 39, "speed_km_per_s": 4.1, "lifetime_ps": 17, "percent_of_heat": 3.3}, {"branch": 2, "at": "q = (0, 0, 1/7)", "equivalent_wavevectors": 2, "frequency_cm-1": 41, "speed_km_per_s": 4.2, "lifetime_ps": 16, "percent_of_heat": 3.2}, {"branch": 3, "at": "q = (1/5, 0, 0)", "equivalent_wavevectors": 2, "frequency_cm-1": 56, "speed_km_per_s": 7.7, "lifetime_ps": 5.3, "percent_of_heat": 2.8}, {"branch": 2, "at": "q = (0, 1/5, 0)", "equivalent_wavevectors": 2, "frequency_cm-1": 33, "speed_km_per_s": 4.3, "lifetime_ps": 14, "percent_of_heat": 2.6}, {"branch": 1, "at": "q = (1/5, 1/5, 0)", "equivalent_wavevectors": 4, "frequency_cm-1": 35, "speed_km_per_s": 3.5, "lifetime_ps": 9.6, "percent_of_heat": 2.0}, {"branch": 2, "at": "q = (1/5, 0, −1/7)", "equivalent_wavevectors": 2, "frequency_cm-1": 38, "speed_km_per_s": 4.4, "lifetime_ps": 7.6, "percent_of_heat": 1.8}, {"branch": 2, "at": "q = (1/5, 0, 0)", "equivalent_wavevectors": 2, "frequency_cm-1": 26, "speed_km_per_s": 3.7, "lifetime_ps": 14, "percent_of_heat": 1.6}, {"branch": 1, "at": "q = (1/5, 1/5, −1/7)", "equivalent_wavevectors": 4, "frequency_cm-1": 39, "speed_km_per_s": 3.1, "lifetime_ps": 9.0, "percent_of_heat": 1.6}], "heat_capacity_weighted_anharmonic_linewidth_percent_of_frequency": 5.1, "cubic_forces_at_classical_thermal_displacements_percent_of_harmonic": 19, "four_phonon_percent_of_heat_carrying_phonons_scattering": 19, "tunnelling_percent_of_conductivity": 34}, "structure": {"cell": {"a": 10.208, "b": 8.99, "c": 5.394, "beta": 112.45}, "sites": [["Mg", "4e", 0, 0.2588, 0.25], ["Mn", "4e", 0, 0.8977, 0.25], ["Si", "8f", 0.2065, 0.4125, 0.6916], ["O", "8f", 0.1193, 0.2608, 0.6426], ["O", "8f", 0.1225, 0.0979, 0.1764], ["O", "8f", 0.1542, 0.5261, 0.8768]], "relaxed_in": "r²SCAN+U (U = 1.7 eV on Mn)", "starting_structure": "a calculated one from the Materials Project"}, "ground_state": {"method": "r²SCAN+U", "program": "dft", "energy_above_hull_meV_per_atom": 33, "magnetic_order": "antiferromagnetic"}, "notes_on_the_results": {"notes": ["The direction of the lowest principal value lies along b.", "The conductivity would be 17% higher without four-phonon scattering, and unchanged in the relaxation-time approximation.", "Our own correction for the longest sound waves, which phono3py's mesh samples poorly, gives 9% of the conductivity.", "The grains' walls are taken to scatter every phonon. The conductivity in grains includes 0.92 W/(m K) of tunnelling, which was calculated again with the walls' scattering added to the modes' widths. The values by axis within one grain include tunnelling.", "Tunnelling isn't calculated again for the mean values without four-phonon scattering and with one isotope of each element, but is held at 0.92 W/(m K).", "By the fitted force constants, the lowest optical mode at Γ is 104 cm⁻¹, with 75% of its kinetic energy on O (66% on O3) and 24% on Si; and the lowest mode of the waves that double the cell, at the zone-boundary point q = (1, 0, 0), is 50 cm⁻¹, with 61% of its kinetic energy on O (31% on O1 and 23% on O3), 24% on Si and 15% on Mg. A mode can be low because its atoms are heavy, so these shares needn't show which atom is held most loosely.", "At 600 K its phonons are strongly damped. Heat then also shifts their frequencies, which is left out, and can change the value by a third or more.", "A separate calculation of its harmonic spectrum, by frozen waves, found no imaginary mode at its own wavevectors.", "The remaining notes are on the crystal's structure and ground state.", "The crystal lies 33 meV per atom above another structure of this formula, one from the Materials Project in space group Pbca."]}, "run_times": {"this_property": ["Drawing of randomly displaced supercells: 3 s on 4 vCPUs (Intel Xeon).", "r²SCAN+U single point, 74 runs (spin-polarised): from 8 s (80 atoms, 4 k-points) to 42 s (100 atoms, 2×2×2 k-mesh) on 16 vCPUs (AMD EPYC), summing to 25 min.", "PBEsol+U single point, 2 runs (20 atoms, spin-polarised): 20 s (45 k-points) and 88 s (175 k-points) on 4 vCPUs (Intel Xeon).", "PBEsol+U relaxation (20 atoms, 45 k-points, spin-polarised, 7 steps): 42 s on 4 vCPUs (Intel Xeon 6975P-C).", "PBEsol+U single point with band energies, 2 runs (20 atoms, 175 k-points, spin-polarised): 58 s (bands at 79 k-points) and 2.0 min (bands at 23 k-points) on 4 vCPUs.", "PBEsol+U DFPT permittivity and Born charges with their ground state (20 atoms, 45 k-points, 96-point k-mesh for the field's response in a reduced basis, spin-polarised): 69 s on one H100 GPU.", "phono3py and FourPhonon, phonon Boltzmann transport with three-phonon scattering and randomly sampled four-phonon processes, after a fit of force constants to given forces (20 atoms, 350 three-phonon q-points): 6.4 min on 16 vCPUs (AMD EPYC).", "Together these used 8.6 vCPU-hours and 69 s of an H100."]}}